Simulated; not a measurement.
{"formula": "NaBa3Eu3Si6O20", "space_group": "Ama2", "property": "Mössbauer parameters", "of": {"nucleus": "151Eu"}, "method": {"name": "r²SCAN", "program": "dft", "known_error": "In our tests its isomer shifts missed 26 measured ones by 1.3 mm/s on average, of a range of 14."}, "notes": ["The parameters are for atoms at rest. Velocities are for the γ ray of 21.54 keV. The coupling is eQVzz, for the ground level's tabulated quadrupole moment Q of +903 mb (Stone, IAEA, INDC(NDS)-0833, 2021). A site's number counts its element's sites in the structure's order.", "The isomer shift is against EuF₃, from the density at the nucleus by a straight line that is fitted to the measured shifts of 26 sites. It spreads the shifts of Eu(II) about half as widely again as they are measured. For Eu(III) it has held only in oxides and a fluoride. Beside Cl and Br, r²SCAN left that ion partly divalent, and its shift 4 mm/s too low. We haven't compared this nucleus's calculated couplings with measured ones.", "Spin–orbit coupling is left out, which can move the gradients at and beside Eu. In our tests it moved some heavy elements' by next to nothing, and Bi's in Bi₂Se₃ by over half.", "The gradients are those of the magnetic state, whose order, uneven filling of the orbitals or slight distortion can give a site a gradient or an asymmetry that the structure's symmetry forbids.", "The line was fitted to shifts from −13.6 to +0.8 mm/s, so one outside that range may be further off.", "The remaining notes are on the crystal's structure and ground state.", "r²SCAN puts Eu's filled 4f levels too high, which narrows the gap of a compound of divalent Eu or closes it, and its volume can be 5% too small. It also binds trivalent Eu too weakly, by about 0.6 eV for each Eu atom beyond its usual error, in our test against measurement.", "Beside the open 4f shell of trivalent Ce, Eu or Yb, the gap in r²SCAN usually opens at the 4f levels, and was 4 to 8 times too narrow in our tests on five oxides.", "r²SCAN can choose the wrong magnetic order, or give one to a crystal that really has none."], "caution": "The crystal's structure or ground state is in some doubt; see the notes after the results.", "structure": {"cell": {"a": 14.785, "b": 23.981, "c": 5.559}, "sites": [["Na", "4b", 0.25, 0.1121, -0.0034], ["Ba", "4b", 0.25, 0.4186, 0.073], ["Ba", "8c", 0.1133, 0.2564, 0.0696], ["Eu", "4a", 0, 0, 0.6482], ["Eu", "8c", 0.0321, 0.3894, 0.6422], ["Si", "4b", 0.25, 0.1891, 0.5465], ["Si", "4b", 0.25, 0.3194, 0.6042], ["Si", "8c", 0.057, 0.151, 0.6033], ["Si", "8c", 0.1401, 0.5007, 0.5855], ["O", "4b", 0.25, 0.0147, 0.0831], ["O", "4b", 0.25, 0.19, 0.2617], ["O", "4b", 0.25, 0.251, 0.6766], ["O", "4b", 0.25, 0.3235, 0.3161], ["O", "8c", 0.0018, 0.1728, 0.8363], ["O", "8c", 0.0318, 0.1891, 0.3714], ["O", "8c", 0.0327, 0.0887, 0.5161], ["O", "8c", 0.0863, 0.0557, 0], ["O", "8c", 0.1106, 0.4741, 0.8412], ["O", "8c", 0.1164, 0.4528, 0.3842], ["O", "8c", 0.1625, 0.3445, 0.745], ["O", "8c", 0.1651, 0.157, 0.6752]], "relaxed_in": "r²SCAN", "starting_structure": "a measured one from the Crystallography Open Database"}, "values": {"sites": {"Eu1": {"isomer_shift_mm_per_s": 1.2, "quadrupole_coupling_mm_per_s": null}, "Eu2": {"isomer_shift_mm_per_s": 1.7, "quadrupole_coupling_mm_per_s": null}}, "mean_isomer_shift_mm_per_s": 1.5}, "ground_state": {"method": "r²SCAN", "program": "dft", "energy_above_hull_meV_per_atom": 0, "magnetic_order": "ferromagnetic", "kind_of_order_is_decided_in_this_method": false}, "notes_on_the_results": {"notes": ["At Eu1 the calculation gives a quadrupole coupling eQVzz of −24.98 mm/s, from Vzz = −19.9 at 26° to its shortest bond (to O) and η = 0.05, with Vzz in 10²¹ V/m².", "At Eu2 the calculation gives a quadrupole coupling eQVzz of +9.58 mm/s, from Vzz = +7.63 at 74° to its shortest bond (to O) and η = 0.81, with Vzz in 10²¹ V/m².", "No quadrupole coupling is given as a value, since the f shell isn't half full, and this calculation can't be relied on for which of its orbitals are filled.", "No hyperfine field is given, since in our tests at Eu and Gd its contact part was 3 to 8 times the whole measured field.", "The remaining notes are on the crystal's structure and ground state.", "Its Eu has a moment of about 6 μB, which marks it as trivalent, or nearly so. The real trivalent ion has no moment in its ground state, since its orbital moment, which is left out here, cancels its spin. r²SCAN also puts its one empty majority-spin 4f level at or just above the Fermi level, which closes any real gap or makes it far too narrow.", "The magnetic order is undecided, since the lowest states are too close to rank with confidence."]}, "run_times": {"this_property": ["r²SCAN single point with electric field gradients (66 atoms, 40 k-points, spin-polarised): 6.9 min on 16 vCPUs (AMD EPYC)."]}}